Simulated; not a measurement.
{"formula": "Sc6AsSe3S2", "space_group": "C2/m", "property": "orbital make-up of the electronic states", "method": {"name": "r²SCAN, with Löwdin's projections of the states", "program": "our DFT code", "known_error": "In our tests on 61 crystals, our DFT code and VASP agreed within 0.05 eV on a centre and 1 point on a share nine times in ten, but another choice of orbitals often changes a share by 10 to 60% of itself, and typically moves a centre by 0.1 eV, or by 0.3 for an early metal's d and 0.7 for a metal's p."}, "notes": ["Our DFT code projects the states on free atoms' orbitals, made orthogonal by Löwdin's method, and our own script averages over energy, so counts and shares are approximate.", "A shell's centre is the mean energy of the middle 80% of its filled states, over all its element's atoms, and its marks are the means around their 10% and 90% points. Its count includes its share of the bonds, so a formally empty shell has one too.", "Energies are from the Fermi level, and states are counted down to −17 eV. A shell may have gaps between its marks, so its centre is a mean and needn't be a level. Weight in a distant band can pull a mark far out, and the centre too.", "Densities of states are of both spins, and are converged to about 5%, except beside narrow peaks and in dips. Those at the Fermi level are averaged over about 0.1 eV, so beside a steep edge they take in its tail.", "The rest of the states lies in shells that aren't named, such as most elements' outer s, or in no orbital, as between the atoms. Most metals' empty p shells aren't projected on, so their neighbours' counts and shares take in part of that weight.", "The d shell of Sc is wide enough to take in part of the neighbours' states, so its weight in the filled states and at the Fermi level can be too high.", "These states are calculated without spin–orbit coupling, which would split Se 4p."], "values": {"filled_shells": {"Sc 3d": {"electrons_per_atom": 1.9, "centre_eV": -3.32, "lower_mark_eV": null, "upper_mark_eV": -0.3}, "As 4s": {"electrons_per_atom": 1.5, "centre_eV": -11.9, "lower_mark_eV": -12.0, "upper_mark_eV": -11.1}, "As 4p": {"electrons_per_atom": 4.1, "centre_eV": -3.63, "lower_mark_eV": -5.7, "upper_mark_eV": -2.8}, "Se 4p": {"electrons_per_atom": 4.8, "centre_eV": -4.83, "lower_mark_eV": -6.4, "upper_mark_eV": -3.4}, "S 3p": {"electrons_per_atom": 4.7, "centre_eV": -5.79, "lower_mark_eV": -6.8, "upper_mark_eV": -4.5}}, "states_at_the_fermi_level_per_eV_per_atom": 0.47, "mean_states_per_eV_per_atom_in_ranges_from_the_fermi_level": {"−1.5 to 0 eV": 0.27, "−0.3 to 0 eV": 0.44, "0 to 0.3 eV": 0.46, "0 to 1.5 eV": 0.92}, "shares_at_the_fermi_level_percent": {"Sc 3d": 87, "Se 4p": 4, "As 4p": 1, "S 3p": 1, "the rest": 6}, "states_at_the_fermi_level_per_eV_per_atom_of_its_element": {"Sc 3d": 0.81, "As 4s": 0.006, "As 4p": 0.068, "Se 4p": 0.069, "S 3p": 0.031}}, "structure": {"cell": {"a": 6.562, "b": 11.371, "c": 6.65, "beta": 109.21}, "sites": [["Sc", "4i", 0.2666, 0, 0.7744], ["Sc", "8j", 0.246, 0.1703, 0.2254], ["As", "2a", 0, 0, 0], ["Se", "2d", 0, 0.5, 0.5], ["Se", "4h", 0, 0.1653, 0.5], ["S", "4g", 0, 0.3331, 0]], "relaxed_in": "r²SCAN", "starting_structure": "a calculated one from the Alexandria database"}, "ground_state": {"method": "r²SCAN", "program": "our DFT code", "energy_above_hull_meV_per_atom": 32, "magnetic_order": "none"}, "notes_on_the_results": {"notes": ["Part of Sc 3d lies far down, among the s bands, which pull its lower mark down to −9.1 eV, so that isn't given as a value.", "Within 1.5 eV of the Fermi level the density of states, per eV and atom and averaged over about 0.1 eV, is highest (1.81) at the upper end of that range. Within 1.5 eV of the Fermi level it is lowest (0.070) at the lower end of that range."]}, "run_times": {"this_property": ["Our DFT code, r²SCAN single point with density of states (12 atoms, 294 k-points, 1,584-point k-mesh for the density of states): 50 s on 16 vCPUs (AMD EPYC)."]}}